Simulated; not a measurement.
{"material": "amorphous Si₇₁B₂₉ oxide", "family": "silicate glasses and oxynitrides", "design": {"base": "Si", "second": "B", "second_percent": 29, "third": null, "third_percent": 0, "fourth": null, "fourth_percent": 0, "nitrogen": 0}, "nominal_atomic_percent": {"B": 10.16, "O": 64.97, "Si": 24.87}, "method": "One cell of this glass, which learned potentials quenched from the melt and DFT then relaxed. One cell's values scatter about the glass's. Springs kept the hot anions from pairing. So fast a quench leaves more disorder than a real glass has, and the composition may really crystallise or unmix. VASP then calculated the cells in r²SCAN+rVV10 at one k-point, without spin. A cell counts as relaxed if no force is over 0.15 eV/Å. A learned potential proposes how the ions follow a strain or a field, and directions in which it slides are pinned. That can leave one cell's modulus a fifth too high. The moduli are Voigt's averages, an upper bound. Neighbours are counted within 1.32 times the cation's usual distance to its three nearest anions, and their means are over the cations. The mean bond length averages each kind of bond's median. The formation energy is from the elements' crystals and molecules, whose runs had their own cutoff and k-meshes, with no correction. The electrons' responses are plain r²SCAN's. The spectrum is of independent electrons on a finer mesh, with the empty bands raised by HSE06's shift. Tauc's line is fitted where α is 30,000 to 200,000 per cm, and no gap is given where it ends well below the cells' lowest transitions. The index is at 633 nm, from ε∞ in a finite field, with that spectrum's dispersion.", "check_against_measurements": {"summary": "Against measurements on dense films and bulk glasses of oxides and oxynitrides, this method's mean error, and its root-mean-square error in a change, were: density 1% low and 5% (45 cases); Young's modulus 18% low and 21% (29 cases); index 1% high and 3% (34 cases); dielectric constant κ 3% low and 37% (76 cases); Tauc gap 13% low and 23% (31 cases, and 1 with no value). Over amorphous materials of all sorts, they were 1% high and 2% for 50 bond lengths, and 1% high and 13% for 53 coordination numbers. No formation energy or thermal conductivity was compared.", "properties": {"density": {"bar": "met", "least_change_taken_as_resolved": "12%"}, "Young's modulus": {"bar": "missed, with an error in a change of 21% (23% among films), against a bar of 11% and 64% for predicting no change", "least_change_taken_as_resolved": "26%"}, "refractive index": {"bar": "missed, with an error in a change of 4.1% among films, against a bar of 3.5% and 19% for predicting no change", "least_change_taken_as_resolved": "7%"}, "dielectric constant κ": {"bar": "missed, with an error in a change of 37% (45% among films), against a bar of 15% and 90% for predicting no change", "least_change_taken_as_resolved": "57%"}, "Tauc gap": {"bar": "missed, with an error in a change of 23%, against a bar of 9% and 39% for predicting no change", "least_change_taken_as_resolved": "26%"}, "mean bond length": {"bar": "missed, with an error in a change of 2.7% among films, against a bar of 2% and 22% for predicting no change", "least_change_taken_as_resolved": "4%"}, "mean coordination number": {"bar": "missed, with an error in a change of 13% (15% among films), against a bar of 10% and 69% for predicting no change", "least_change_taken_as_resolved": "17%"}}}, "atoms_in_the_cell": {"B": 10, "O": 65, "Si": 25}, "density_g_per_cm3": 2.007, "youngs_modulus_gpa": 46.165, "mean_coordination": 3.686, "mean_bond_length_angstrom": 1.564, "formation_energy_ev_per_atom": -2.853, "static_dielectric_constant": 3.412, "refractive_index": 1.432, "tauc_gap_ev": 8.307, "bulk_modulus_gpa": 28.102, "shear_modulus_gpa": 18.824, "electronic_dielectric_constant": 2.03, "hse06_gap_between_levels_at_gamma_ev": 7.401, "failures": [], "structure_from_the_learned_potential": {"cubic_cell_side_angstrom": 11.526, "positions_angstrom": {"B": [[2.668, 8.182, 2.909], [2.255, 3.507, 7.325], [9.214, 4.111, 7.243], [8.599, 4.575, 1.151], [1.795, 0.697, 0.338], [6.006, 7.752, 5.775], [7.952, 2.817, 11.086], [8.989, 9.774, 10.522], [2.357, 0.812, 2.725], [1.362, 0.037, 5.054]], "O": [[3.452, 1.6, 2.557], [5.804, 11.059, 7.687], [8.494, 9.392, 1.911], [1.766, 2.031, 0.031], [6.206, 0.058, 5.147], [3.386, 9.419, 0.313], [8.205, 1.481, 11.004], [1.048, 10.23, 5.096], [7.324, 4.749, 1.582], [7.068, 7.25, 0.895], [10.8, 1.516, 0.031], [10.921, 10.233, 2.383], [1.713, 0.276, 1.644], [3.282, 10.363, 7.958], [9.637, 5.24, 1.725], [8.875, 3.606, 0.219], [5.069, 7.137, 4.972], [9.645, 10.837, 10.911], [9.85, 3.359, 3.488], [6.048, 9.63, 0.892], [5.359, 5.306, 0.016], [11.326, 1.818, 8.264], [4.281, 0.893, 9.342], [10.037, 4.114, 8.32], [1.336, 8.64, 7.113], [2.213, 6.891, 3.076], [5.833, 9.068, 6.035], [4.291, 3.478, 9.998], [5.654, 4.764, 6.172], [3.977, 8.474, 2.96], [9.074, 0.399, 1.752], [5.256, 6.162, 2.498], [3.149, 3.859, 6.332], [7.881, 4.821, 4.722], [10.382, 9.173, 5.98], [5.051, 10.129, 10.036], [1.017, 4.06, 7.515], [0.705, 9.06, 0.385], [0.222, 3.614, 10.173], [7.726, 2.169, 4.553], [5.996, 1.219, 2.804], [2.603, 2.564, 8.261], [4.654, 0.225, 0.664], [0.633, 10.875, 8.182], [5.128, 2.659, 7.602], [7.05, 6.993, 6.218], [6.521, 8.366, 3.177], [0.118, 3.58, 1.415], [0.525, 7.507, 4.943], [9.141, 10.774, 4.197], [9.525, 3.375, 6.117], [5.112, 2.484, 4.977], [8.073, 4.86, 7.316], [5.092, 2.817, 0.912], [1.929, 0.602, 3.977], [1.802, 9.213, 2.72], [1.867, 9.003, 9.641], [1.815, 11.286, 10.884], [8.061, 10.319, 6.536], [11.285, 7.622, 2.417], [0.133, 5.257, 3.48], [6.83, 3.326, 10.538], [8.394, 8.774, 10.171], [1.141, 0.883, 6.114], [10.213, 0.201, 6.511]], "Si": [[4.793, 10.23, 0.105], [9.365, 10.572, 2.611], [4.592, 10.957, 8.729], [7.144, 5.371, 6.084], [5.169, 7.493, 3.414], [0.636, 6.781, 3.505], [5.381, 3.733, 11.144], [7.072, 8.674, 1.678], [11.467, 3.399, 8.577], [0.44, 8.879, 5.784], [0.311, 2.762, 0.023], [4.818, 1.45, 1.712], [0.057, 0.573, 7.294], [9.435, 0.713, 0.203], [6.239, 5.901, 1.24], [6.256, 1.486, 4.385], [9.461, 10.496, 5.782], [0.376, 9.051, 1.958], [4.107, 2.388, 8.828], [1.796, 9.741, 8.21], [10.733, 4.342, 2.521], [1.956, 9.67, 11.101], [6.48, 10.516, 6.334], [4.743, 3.441, 6.231], [8.743, 3.423, 4.68]]}}, "structure_relaxed_by_dft": {"cubic_cell_side_angstrom": 11.524, "positions_angstrom": {"B": [[2.676, 8.185, 2.901], [2.244, 3.516, 7.314], [9.2, 4.106, 7.244], [8.607, 4.566, 1.142], [1.805, 0.703, 0.316], [5.987, 7.759, 5.787], [7.946, 2.81, 11.075], [8.983, 9.776, 10.51], [2.344, 0.812, 2.714], [1.354, 0.038, 5.048]], "O": [[3.455, 1.582, 2.552], [5.806, 11.075, 7.694], [8.496, 9.4, 1.923], [1.775, 2.037, 0.006], [6.204, 0.057, 5.147], [3.391, 9.406, 0.318], [8.201, 1.469, 11.004], [1.027, 10.229, 5.09], [7.331, 4.732, 1.588], [7.093, 7.236, 0.918], [10.806, 1.511, 0.018], [10.922, 10.236, 2.399], [1.701, 0.288, 1.623], [3.285, 10.375, 7.965], [9.644, 5.235, 1.719], [8.873, 3.602, 0.202], [5.043, 7.148, 4.98], [9.647, 10.823, 10.922], [9.84, 3.357, 3.48], [6.052, 9.603, 0.896], [5.366, 5.303, 0.028], [11.329, 1.819, 8.271], [4.279, 0.904, 9.354], [10.019, 4.102, 8.326], [1.354, 8.643, 7.103], [2.218, 6.894, 3.083], [5.818, 9.075, 6.05], [4.283, 3.489, 9.993], [5.648, 4.759, 6.159], [3.989, 8.47, 2.946], [9.083, 0.409, 1.756], [5.269, 6.151, 2.513], [3.139, 3.858, 6.32], [7.883, 4.829, 4.717], [10.375, 9.168, 5.995], [5.053, 10.132, 10.04], [1.003, 4.067, 7.508], [0.701, 9.085, 0.382], [0.222, 3.625, 10.169], [7.72, 2.171, 4.559], [6.005, 1.218, 2.801], [2.59, 2.572, 8.258], [4.669, 0.214, 0.67], [0.636, 10.87, 8.188], [5.109, 2.66, 7.594], [7.036, 6.994, 6.214], [6.529, 8.357, 3.194], [0.121, 3.566, 1.414], [0.516, 7.506, 4.94], [9.143, 10.779, 4.209], [9.521, 3.373, 6.115], [5.102, 2.475, 4.97], [8.057, 4.854, 7.312], [5.093, 2.811, 0.908], [1.9, 0.595, 3.959], [1.811, 9.219, 2.71], [1.875, 8.993, 9.638], [1.85, 11.282, 10.864], [8.052, 10.314, 6.541], [11.298, 7.625, 2.409], [0.136, 5.253, 3.474], [6.82, 3.313, 10.526], [8.372, 8.792, 10.141], [1.145, 0.879, 6.119], [10.211, 0.2, 6.523]], "Si": [[4.799, 10.217, 0.114], [9.368, 10.582, 2.623], [4.594, 10.969, 8.738], [7.136, 5.372, 6.079], [5.171, 7.487, 3.422], [0.638, 6.777, 3.504], [5.377, 3.733, 11.139], [7.082, 8.664, 1.693], [11.457, 3.405, 8.577], [0.437, 8.877, 5.786], [0.319, 2.763, 0.013], [4.823, 1.446, 1.712], [0.062, 0.574, 7.301], [9.44, 0.712, 0.202], [6.251, 5.889, 1.254], [6.255, 1.485, 4.383], [9.456, 10.493, 5.795], [0.381, 9.062, 1.957], [4.092, 2.395, 8.827], [1.804, 9.738, 8.211], [10.735, 4.333, 2.518], [1.966, 9.665, 11.095], [6.472, 10.519, 6.342], [4.731, 3.44, 6.218], [8.74, 3.424, 4.678]]}}, "run_times": ["melt and quench on the learned potential PET-MAD-S 1.6, 4 runs (97 to 100 atoms): 4,007 to 4,420 s each on 4 vCPUs (AMD EPYC, Intel Xeon).", "r²SCAN+rVV10 relaxation in VASP, 6 runs (97 to 100 atoms): 231 to 648 s each on 16 vCPUs (AMD EPYC, Intel Xeon).", "r²SCAN response to a field in VASP, 4 runs (97 to 100 atoms): 569 to 1,422 s each on 16 vCPUs (AMD EPYC, Intel Xeon).", "r²SCAN response to a field in VASP (again, by damped steps, as the Born charges had missed their sum rule), 3 runs (97 to 100 atoms): 1,090 to 2,147 s each on 16 vCPUs (AMD EPYC, Intel Xeon).", "r²SCAN+rVV10 force constants in VASP, 4 runs (97 to 100 atoms): 426 to 659 s each on 16 vCPUs (AMD EPYC, Intel Xeon).", "r²SCAN+rVV10 elastic constants in VASP, 6 runs (97 to 100 atoms): 658 to 1,314 s each on 16 vCPUs (AMD EPYC, Intel Xeon).", "HSE06 levels in VASP, 4 runs (97 to 100 atoms): 112 to 156 s each on 16 vCPUs (AMD EPYC, Intel Xeon).", "r²SCAN optical spectrum in VASP, 4 runs (97 to 100 atoms): 348 to 626 s each on 16 vCPUs (AMD EPYC, Intel Xeon).", "melt and quench on the learned potential PET-MAD-S 1.6 (with VASP's single points, to correct its pressure), 2 runs (97 to 100 atoms): 2,573 to 3,100 s each on 4 vCPUs (Intel Xeon)."]}